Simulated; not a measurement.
{"formula": "Ca3BN3", "space_group": "P4/mmm", "property": "point defect", "of": {"defect": "La on Ca's site", "site": ["Ca", "1a", 0, 0, 0]}, "method": {"name": "r²SCAN supercell at one k-point, searched from several starting structures in PBEsol, corrected for its size, and set against HSE06's band edges", "program": "VASP 6.6.1, with our DFT code for the band edges and the permittivity, and pydefect 0.10.1 for the correction", "known_error": "Twenty donors' levels were 0.15 eV from measured ones on average, but the seven deeper than 0.1 eV were 0.4 off and the worst 1.4; formation energies were 0.5 eV off for Schottky and Frenkel pairs, nearly all in halides, and a like calculation of neutral oxygen vacancies was 0.8 eV off."}, "notes": ["Charges from +1 to −1 were calculated, in a supercell of 56 atoms whose images lie 10.0 Å apart. There, at one mean-value k-point, away from Γ, VASP relaxed twelve defect structures with PBEsol, and then, with r²SCAN, the best at each charge that the defect held. A relaxation stops, often at its first step in the second functional, once it is predicted to gain under 4 meV more in the first or 8 meV in the second, and that gain is counted. One that runs out of steps may have up to 50 meV left. The size correction (after Kumagai and Oba) uses a static permittivity of 14.7 to 16.2 by axis. Of two sites it is on the one that is lowest at a charge of +1, by 0.35 eV in PBEsol. Its other charges were started only there, and on another site its levels may differ.", "Where La has a partly filled d or f shell, its levels are less sure, since r²SCAN misplaces such a shell.", "Only the nearest neighbours are listed, so longer bonds may be left out."], "caution": "Some of these results are doubtful; see the notes after them.", "values": {"host_band_gap_eV": 1.33, "stable_charges": [1, 0], "further_charges_may_be_stable": true, "transition_levels": [{"charges": "+1/0", "above_valence_band_eV": null, "below_conduction_band_eV": null}], "formation_energy_with_fermi_level_at_valence_band_top_eV": {"+1": -0.99, "0": null}, "formation_energy_with_fermi_level_in_mid_gap_eV": -0.33, "growth_for_these_energies": {"favours_the_defect": "most", "chemical_potentials_from_elements_at_0_K_eV": {"La": -0.44, "Ca": 0.0}, "in_equilibrium_with": ["elemental Ca", "solid La₅B₂N₆ from the Materials Project"]}}, "structure": {"cell": {"a": 3.548, "c": 8.108}, "sites": [["Ca", "1a", 0, 0, 0], ["Ca", "2h", 0.5, 0.5, 0.2771], ["B", "1b", 0, 0, 0.5], ["N", "1c", 0.5, 0.5, 0], ["N", "2g", 0, 0, 0.334]], "relaxed_in": "r²SCAN", "starting_structure": "a measured one from the Crystallography Open Database"}, "ground_state": {"method": "r²SCAN", "program": "our DFT code", "energy_above_hull_meV_per_atom": 0, "magnetic_order": "none"}, "notes_on_the_results": {"notes": ["Aligned by the mean electrostatic potential, HSE06's valence-band top lies 0.38 eV below r²SCAN's, and its conduction-band bottom 0.08 eV above r²SCAN's, whose gap is 0.87 eV with the supercell's settings. Unless it is said below, a deep level stays put while those edges move, so its depth changes by that edge's shift.", "The level (+1/0) isn't settled: at a charge of 0, not every starting structure settled in the search for a distortion that traps its electron. It isn't known whether the defect can turn negative.", "At a charge of +1, it has 6 N at 2.49 to 2.72 Å, where Ca had 6 N at 2.51 to 2.71 Å.", "These further numbers aren't settled. With a calculated band mass of 0.4 free-electron masses, a hydrogen-like model would bind the electron at a charge of 0 by roughly 0.022 eV.", "These numbers aren't settled, and are only for information. With the Fermi level at the valence-band top, the formation energy came out at 0.32 eV or less at a charge of 0. A bound isn't a run's energy, but that of the next charge with a weakly bound carrier added.", "With the Fermi level at the valence-band top, the formation energy is 2.01 eV at a charge of −1. By these runs that charge is never stable, and in a larger cell the defect may not keep it.", "N₂ is taken as no richer than at 1000 K and 1 bar, and all else is at 0 K. With the Fermi level less than 0.99 eV above the valence-band top its energy is below zero, so it would form until it had pushed the Fermi level back.", "The remaining notes are on the crystal's structure and ground state.", "At its size, the gap in r²SCAN is typically 20 to 40% too narrow, by our tests, and can be under half the real one."]}, "run_times": {"this_property": ["Our DFT code, r²SCAN single point (7 atoms, 100 k-points): 6 s on 4 vCPUs (AMD EPYC).", "Our DFT code, HSE06 single point (7 atoms, 144 k-points): 15 s on 16 vCPUs (AMD EPYC).", "Our DFT code, r²SCAN single point with band energies (7 atoms, 216 k-points, bands at 4 k-points): 6 s on 4 vCPUs (AMD EPYC).", "Our DFT code, r²SCAN DFPT Γ-point phonons, permittivity and Born charges with their ground state (7 atoms, 216 k-points, further k-points of its own for the field's response): 26 s on 16 vCPUs (AMD EPYC).", "pydefect, finite-size charge corrections, 11 runs: 2 to 3 s each on 4 vCPUs (AMD EPYC), summing to 30 s.", "Its runs, timed or not, include those on the perfect crystal, and any on an element, but not those behind its hull of competing phases."]}}